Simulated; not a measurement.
{"formula": "Ag3MnCl7", "space_group": "Cm", "property": "band gap", "method": {"name": "HSE06, without phonons or spin–orbit coupling", "program": "dft", "known_error": "In our tests HSE06 and r²SCAN disagreed on which magnets are half-metals, as on Co₂MnSi and Co₂FeSi, and we have no test of one spin's gap against measurement."}, "notes": ["HSE06 exaggerates a metal's splitting of the spins, and can make a half-metal of one that really has no such gap, or no moments.", "The calculation keeps the crystal's symmetry, so it could miss a gap that needs orbitals or charges to order, or atoms to pair.", "The remaining notes are on the crystal's structure and ground state.", "r²SCAN+U+rVV10 can choose the wrong magnetic order, or give one to a crystal that really has none."], "caution": "The crystal's structure or ground state is in some doubt; see the notes after the results.", "structure": {"cell": {"a": 11.899, "b": 7.206, "c": 7.649, "beta": 125.64}, "sites": [["Ag", "2a", 0, 0, 0], ["Ag", "4b", 0.0001, 0.2975, 0.4456], ["Mn", "2a", 0.5965, 0, -0.0368], ["Cl", "2a", 0.0905, 0, 0.3858], ["Cl", "2a", 0.4764, 0, 0.1412], ["Cl", "2a", 0.706, 0, 0.7467], ["Cl", "4b", -0.0568, 0.2683, 0.7258], ["Cl", "4b", 0.2415, 0.263, 0.1798]], "relaxed_in": "r²SCAN+U+rVV10 (U = 1.7 eV on Mn)", "starting_structure": "a calculated one from the Alexandria database"}, "values": {"band_gap_eV": 0.0, "gap_of_one_spin_eV": 3.75, "sizes_of_the_largest_moments_within_atomic_spheres_μB": {"Mn": 3.78, "Ag": 0.17, "Cl": 0.12}}, "ground_state": {"method": "r²SCAN+U+rVV10", "program": "dft", "energy_above_hull_meV_per_atom": 91, "band_gap_eV": 0.0, "magnetic_order": "ferromagnetic", "kind_of_order_is_decided_in_this_method": false}, "notes_on_the_results": {"notes": ["It is a half-metal in HSE06: the minority spin has a gap of 3.75 eV, with the Fermi level about 0.2 eV above the gap's lower edge.", "In r²SCAN+U+rVV10 it isn't a half-metal.", "The remaining notes are on the crystal's structure and ground state.", "The crystal's relaxation moved far from the starting structure.", "The crystal comes out as a metal with its U, which suits insulators: a U favours moments, and an order of charges or orbitals that would open a gap can be missed."]}, "run_times": {"this_property": ["HSE06 single point with band energies, 2 runs (11 atoms, 60 k-points, bands at 12 k-points, spin-polarised): 85 to 94 s each on 16 vCPUs (AMD EPYC).", "PBEsol+U single point, 2 runs (11 atoms, 12 k-points, spin-polarised): 8 to 9 s each on 4 vCPUs (AMD EPYC).", "PBEsol+U search for the lowest filling of the orbitals (11 atoms, 12 k-points, spin-polarised, light settings): 9 s on 4 vCPUs (AMD EPYC).", "Together these used 49 vCPU-minutes."]}}